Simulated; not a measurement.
{"formula": "Ta5FeRu6", "space_group": "Immm", "property": "relaxed structure and formation energy", "method": {"name": "r²SCAN", "program": "dft", "known_error": "On magnetic metals in our tests, it missed measured formation enthalpies by 0.08 eV per atom and volumes by 2% on average. Its competing phases and elements may have used any of our builds. Put on one zero, their energies agreed within 0.13 meV per atom in nine of ten, but about one magnetic run in fifty ended in another state."}, "notes": ["A learned potential took the relaxation's first steps, and DFT finished it. No distortion of lower symmetry was looked for, except any that an order of spins or orbitals brings, so the crystal may be unstable against one.", "The values with spin–orbit coupling rest on a further run, with no atom moved and the spins started along c. All the others leave it out.", "The hull is built from a list of measured and predicted phases of these elements, in the same method. Most of those were relaxed by a learned potential and then loosely by DFT, which in a few left the potential's cell as it was.", "In our tests the cohesive energies of 22 transition metals missed by 0.4 eV per atom on average, and a compound carries its elements' errors in proportion.", "The states at the Fermi level are averaged over about 0.1 eV.", "A label such as Ta1 counts that element's sites, in the structure's order.", "The formation energy is relative to bcc Ta, ferromagnetic bcc Fe and hcp Ru.", "Our list of phases has no other structure of this formula, so none was compared.", "r²SCAN puts the magnetic metals Cr, Fe and Co too low in energy beside many of their compounds, so one that has been made can seem unstable, most of all where that element is among its competing phases. In our tests, the formation energies of CoSb, Co₂P, Zr₂Co, HfCo₂, FeGe, FeSi and Cr₃Si lay about 0.1 to 0.2 eV per atom above measured ones, but those of Pt's alloys with Cr or Fe (CrPt₃, FePt, FePt₃ and Fe₃Pt) lay about as far below.", "r²SCAN can give a metal moments that are too large, or that the real one lacks, and can choose the wrong order."], "structure": {"cell": {"a": 4.286, "b": 6.744, "c": 12.76}, "sites": [["Ta", "2a", 0, 0, 0], ["Ta", "4i", 0, 0, 0.3553], ["Ta", "4j", 0.5, 0, 0.1783], ["Fe", "2d", 0.5, 0, 0.5], ["Ru", "4h", 0, 0.2754, 0.5], ["Ru", "8l", 0, 0.2347, 0.1674]], "relaxed_in": "r²SCAN", "before_relaxation": {"source": "a calculated one from the Alexandria database", "space_group": "Immm", "cell": {"a": 4.288, "b": 6.867, "c": 12.745}, "sites": [["Ta", "2a", 0, 0, 0], ["Ta", "4i", 0, 0, 0.3593], ["Ta", "4j", 0.5, 0, 0.1806], ["Fe", "2d", 0.5, 0, 0.5], ["Ru", "4h", 0, 0.2783, 0.5], ["Ru", "8l", 0, 0.2348, 0.1669]]}}, "values": {"formation_energy_eV_per_atom": -0.353, "energy_above_hull_meV_per_atom": 37, "cohesive_energy_eV_per_atom": 7.21, "band_gap_eV": 0.0, "states_at_fermi_level_per_eV_per_atom": 0.44, "unenhanced_sommerfeld_coefficient_mJ_per_K2_per_mol_of_atoms": 1.05, "density_g_per_cm3": 14.11, "volume_Å3_per_atom": 15.37, "magnetic_order": "antiferromagnetic", "kind_of_order_is_decided_in_this_method": true, "net_moment_μB_per_formula_unit": 0.0, "formation_energy_with_spin_orbit_eV_per_atom": -0.362, "band_gap_with_spin_orbit_eV": 0.0, "states_at_fermi_level_with_spin_orbit_per_eV_per_atom": 0.43, "dimensions_of_bonding": 3, "is_polar": false, "nearest_neighbours_Å": {"Ta–Ru": 2.62, "Fe–Ru": 2.79}, "neighbours": {"Ta1": "8 Ru (4 at 2.62 and 4 at 2.66 Å) and 4 Ta at 3.13 Å", "Ta2": "8 Ru (2 at 2.62, 4 at 2.81 and 2 at 2.87 Å), 2 Fe at 2.83 Å and 4 Ta (2 at 3.11 and 2 at 3.40 Å)", "Ta3": "8 Ru (2 at 2.66, 4 at 2.67 and 2 at 2.73 Å) and 6 Ta (2 at 3.11, 2 at 3.13 and 2 at 3.40 Å)", "Fe": "8 Ru (4 at 2.79 and 4 at 2.84 Å) and 4 Ta at 2.83 Å [cuboctahedron]", "Ru1": "6 Ta (4 at 2.62 and 2 at 2.73 Å), 2 Fe at 2.84 Å and 5 Ru at 3.03 Å", "Ru2": "7 Ta at 2.66 to 2.87 Å, 1 Fe at 2.79 Å and 5 Ru (2 at 3.01, 2 at 3.03 and 1 at 3.17 Å)"}, "lowest_mixture_of_other_formulas": [{"formula": "TaRu", "space_group": "P2/m", "share_of_atoms": 0.667, "formation_energy_eV_per_atom": -0.429, "structure_is_from": "our own calculations"}, {"formula": "TaFeRu2", "space_group": "Fm-3m", "share_of_atoms": 0.333, "formation_energy_eV_per_atom": -0.312, "structure_is_from": "the Materials Project"}], "energy_above_that_mixture_meV_per_atom": 37}, "notes_on_the_results": {"notes": ["The relaxed crystal is itself among the listed phases, one from Alexandria."]}, "run_times": {"relaxation_and_ground_state": ["The learned potential PET-OMat, first guess at the structure, which DFT may not use (12 atoms): 9 s on 4 vCPUs (AMD EPYC).", "r²SCAN single point, 7 runs (12 atoms): from 14 s (48 k-points, spin-polarised) to 66 s (480 k-points, spin-polarised) on 4 vCPUs, summing to 3.6 min.", "r²SCAN single point, 4 runs (spin-polarised, light settings): from 10 s (12 atoms, 288 k-points) to 42 s (24 atoms, 162 k-points) on 16 vCPUs, summing to 2.1 min.", "r²SCAN single point, 2 runs (24 atoms, spin-polarised): 3 s (144 k-points, light settings) and 5 s (288 k-points) on one H100 GPU.", "r²SCAN relaxation, 2 runs (spin-polarised): 11 s (12 atoms, 192 k-points, 6 steps) and 47 s (24 atoms, 135 k-points, 5 steps) on 16 vCPUs (AMD EPYC).", "r²SCAN relaxation (24 atoms, 288 k-points, spin-polarised, 3 steps): 6 s on one H100 GPU.", "r²SCAN single point with band energies (24 atoms, 288 k-points, bands at 205 k-points, spin-polarised): 2.6 min on 16 vCPUs (AMD EPYC).", "r²SCAN single point with density of states (24 atoms, 54 k-points, 432-point k-mesh for the density of states, spin-polarised): 36 s on 16 vCPUs (AMD EPYC).", "r²SCAN+SOC single point with density of states (24 atoms, 54 k-points, 432-point k-mesh for the density of states): 18 min on 16 vCPUs (AMD EPYC).", "Together these used 6.7 vCPU-hours and 14 s of an H100."]}}